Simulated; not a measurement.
{"formula": "Y4Al3Sn", "space_group": "Pmm2", "property": "plasma frequency and Fermi velocity", "method": {"name": "r²SCAN", "program": "The DFT code and BoltzTraP2 26.3.1", "known_error": "In our tests on 28 metals, its plasma frequencies missed the measured ones by 13% in the median and were mostly too high, most of all in the magnets Fe and FeSn, at 1.7 and 2.6 times the measured."}, "notes": ["BoltzTraP2 interpolated the bands from 448 irreducible k-points. The sums over the Fermi surface are at 300 K, without spin–orbit coupling. The plasma frequency is Drude's, unscreened. All electrons are taken to have one mean free path λ, which isn't calculated. Correlations that make electrons heavier are left out.", "These are the figures of the magnetic order that is given, and can change much with that order."], "caution": "The crystal's structure or ground state is in some doubt; see the notes after the results.", "values": {"plasma_frequency_eV": 2.55, "rms_fermi_velocity_1e5_m_per_s": 3.43, "resistivity_times_mean_free_path_1e-16_ohm_m2": 28.0, "lowest_plasma_frequency_eV": 1.67, "highest_plasma_frequency_eV": 3.42, "resistivity_times_mean_free_path_along_best_axis_1e-16_ohm_m2": 16.4, "resistivity_times_mean_free_path_along_worst_axis_1e-16_ohm_m2": 60.7, "spin_polarisation_of_current_percent": 32}, "structure": {"cell": {"a": 4.188, "b": 4.442, "c": 11.177}, "sites": [["Y", "1a", 0, 0, 0], ["Y", "1b", 0, 0.5, 0.496], ["Y", "1c", 0.5, 0, 0.7128], ["Y", "1d", 0.5, 0.5, 0.2229], ["Al", "1a", 0, 0, 0.2839], ["Al", "1b", 0, 0.5, 0.7769], ["Al", "1c", 0.5, 0, 0.4286], ["Sn", "1d", 0.5, 0.5, 0.9356]], "relaxed_in": "r²SCAN", "starting_structure": "a calculated one from the Alexandria database"}, "ground_state": {"method": "r²SCAN", "program": "dft", "energy_above_hull_meV_per_atom": 43, "magnetic_order": "ferromagnetic", "kind_of_order_is_decided_in_this_method": false}, "notes_on_the_results": {"notes": ["The plasma frequency is 3.42 eV along a, 2.24 along b and 1.67 along c, with a root mean square of 2.55.", "The resistivity times λ is 16.4 × 10⁻¹⁶ Ω m² along a, 33.8 along b and 60.7 along c, with a harmonic mean of 28.0.", "The mean plasma frequency is 2.07 eV for the majority spin and 1.49 eV for the minority spin, which add in squares. In these sums the two spins have 0.29 and 0.26 states per eV and atom, with root-mean-square velocities of 3.86 and 2.88 × 10⁵ m/s. With one relaxation time, the current's spin polarisation is 32%, in favour of the majority spin.", "The remaining notes are on the crystal's structure and ground state.", "The magnetic order is undecided, since the lowest states are too close to rank with confidence. DFT often gives a metal weak moments that the real one lacks, so this one's may not be real."]}, "run_times": {"this_property": ["r²SCAN single point with band energies, 5 runs (8 atoms, 432 k-points, spin-polarised): from 28 s (bands at 448 k-points) to 46 s (bands at 320 k-points) on 16 vCPUs (AMD EPYC), summing to 2.9 min.", "BoltzTraP2, band interpolation and Boltzmann transport, 3 runs (8 atoms, 15 bands): from 4 s (180 irreducible k-points) to 5 s (72 irreducible k-points) on 4 vCPUs (AMD EPYC), summing to 13 s.", "Together these used 47 vCPU-minutes."]}}